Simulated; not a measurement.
{"formula": "Tl4AgNp3S8", "space_group": "R-3m", "property": "band gap", "method": {"name": "HSE06, without phonons or spin–orbit coupling", "program": "dft", "known_error": "We have no test on such magnets, and in our tests on four magnetic dioxides of actinides HSE06 missed the measured gap by 0.3 eV on average."}, "notes": ["Whether the gap is direct is left open, since the calculated cell is nearly 4 copies of a smaller one, whose bands it folds together.", "Spin–orbit coupling, which is left out, may narrow or close this gap.", "In our tests on 202 insulators with thallium, it took 0.15 eV off the gap in the median, and up to 1.0.", "HSE06 with spin–orbit coupling isn't set up here for magnets.", "The remaining notes are on the crystal's structure and ground state.", "A partly filled 5f shell has several states in r²SCAN, and a calculation can end in one that is up to 0.1 eV per atom above the lowest, with another gap and another ranking of the magnetic orders.", "The ground state's moments on neptunium are the spins alone, without the orbital moments that spin–orbit coupling brings. The real moments on neptunium, and their order, may be quite different, or they may vanish.", "r²SCAN puts the filled 5f levels of neptunium too high and the empty ones too low, so the real gap may be much wider than r²SCAN's.", "r²SCAN+rVV10 can choose the wrong magnetic order, or give one to a crystal that really has none."], "caution": "The crystal's structure or ground state is in some doubt; see the notes after the results.", "values": {"band_gap_eV": 0.86, "gap_type": null, "least_direct_gap_eV": null, "band_gap_with_spin_orbit_eV": null}, "structure": {"cell": {"a": 8.018, "c": 22.293}, "sites": [["Tl", "3a", 0, 0, 0], ["Tl", "9e", 0.5, 0, 0], ["Ag", "3b", 0, 0, 0.5], ["Np", "9d", 0.5, 0, 0.5], ["S", "6c", 0, 0, 0.2345], ["S", "18h", 0.1612, 0.8388, 0.0997]], "relaxed_in": "r²SCAN+rVV10", "starting_structure": "a calculated one from the Alexandria database"}, "ground_state": {"method": "r²SCAN+rVV10", "program": "dft", "energy_above_hull_meV_per_atom": 53, "band_gap_eV": 0.1, "band_gap_with_spin_orbit_eV": 0.0, "magnetic_order": "ferromagnetic", "kind_of_order_is_decided_in_this_method": false}, "notes_on_the_results": {"notes": ["The remaining notes are on the crystal's structure and ground state.", "The magnetic order is undecided, since no other order was obtained on this structure.", "A distortion to a lower symmetry strains the crystal by up to 0.5% and shifts atoms by up to 0.06 Å, which is averaged out in the structure that is given."]}, "run_times": {"this_property": ["HSE06 single point with band energies, 2 runs (16 atoms, 3×3×3 k-mesh, bands at 7 k-points, spin-polarised): 22 to 33 min each on 16 vCPUs (Intel Xeon).", "PBEsol+U single point, 2 runs (16 atoms, 9 k-points, spin-polarised): 18 s to 2.3 min each on 4 vCPUs (Intel Xeon).", "PBEsol+U search for the lowest filling of the orbitals (16 atoms, 9 k-points, spin-polarised, light settings): 7.7 min on 4 vCPUs (Intel Xeon).", "Together these used 16 vCPU-hours."]}}